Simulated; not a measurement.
{"step": "Mo(HBr)(NH)Br* → Mo(NH)Br* + HBr*", "face": "β-Mo₂N(001)", "about": "Part of a network of reactions for the thermal atomic layer deposition of Mo2N on itself. The slab was cut from the crystal at rev-vdW-DF2's lattice (a = 4.244, c = 7.987 Å), and is 10.3 Å thick, with its lowest 67% of atoms held and Mo and N outermost. In rev-vdW-DF2 it had the lowest surface energy of 12 endings with the film's own formula, of 8 low-index faces that aren't polar, each in its smallest cell. In rev-vdW-DF2's tests of this slab with Cl, CO and an adatom, a finer k-mesh than the energies' moved an energy of adsorption by up to 0.03 eV (1.3%), a wider cell (where the site was the same) by 0.01 eV (0.4%), and more held layers by 0.01 eV (0.6%), where the percentages are of those energies' mean size. In rev-vdW-DF2 3.5% of the bulk crystal's phonon modes are imaginary, down to 125i cm⁻¹, so it may distort, though this slab didn't. By that functional's static energies this ending would take up more N wherever the film is stable, so a lone fragment here binds to a face that would probably be partly covered. Vibrations are taken on a rigid slab, so by the reduced mass the stretch of a bond to one of its N, other than H's, can be a quarter or more too low. The film is taken to be this form of the crystal, though it may grow in another, or be amorphous.", "method": "Plane-wave PAW DFT in our DFT code. rev-vdW-DF2 made the structures and vibrations, from starts that learned potentials proposed, and r²SCAN+rVV10, optB88-vdW and RPBE are single points on those structures. optB88-vdW is close kin to rev-vdW-DF2, so their agreement shows little, and RPBE has no dispersion, so it binds large fragments too weakly. A star marks what is adsorbed. Each fragment is alone in its cell on a clean face, where a film that grows is crowded and rough. Energies are electronic, with no zero-point energy unless they say so. The slab is Mo72N36, with its lowest 72 atoms held, in a cell of 1.08 nm² by 27.5 Å, with a dipole correction. Its k-mesh is 2×2 shifted for structures and 3×3 shifted for energies, which are extrapolated from a Gaussian smearing of 0.2 eV. Each energy had a search for lower electronic states. rev-vdW-DF2's also tested for a magnet, and the other methods have spin only where it found one. Wavenumbers are with the slab held still, so by the reduced mass the stretch of a bond to one of its atoms is too low, by up to about half where that atom is much the lighter. Reactants and products are each at their lowest found, and apart, from runs that aren't among those timed here. Atoms count as bonded within 1.22 times the sum of their covalent radii plus 0.1 Å, and hollows of different stacking aren't told apart.", "search": "The learned potential PET-MAD began 18 scans and 40 guesses with the bonds half made, and refined the lowest, which it also tried at 24 other places. Another learned potential climbed from 32 copies of the lowest tops. DFT tried 3 of the lowest paths, and a lower one may exist. Moves between sites and conformers are taken to be faster than the step. One calculator jumped between all these structures, which is the likely cause of any warning on its trajectory's energy.", "known_errors": ["Against 15 barriers of small molecules on Ru, Rh, Ir and NiAl, derived from measurements (three are those of functionals that match molecular beams, one of them RPBE), the mean absolute error was 0.41 eV (46% of the mean size) in rev-vdW-DF2, 0.50 (55%) in r²SCAN+rVV10, 0.35 (39%) in optB88-vdW and 0.16 (18%) in RPBE. On average rev-vdW-DF2 put the 7 from the gas 0.56 eV (77%) too low, the 5 splittings on the surface 0.29 eV (31%) too low and the 3 recombinations 0.28 eV (22%) too high. In rev-vdW-DF2, 29 differences between them of over 0.2 eV (0.87 on average) were 58% off, and 86% had the right sign. So rev-vdW-DF2 missed our pass mark (0.2 eV and 25%, with differences under 50% off and 85% right in sign). RPBE met it. Trends between faces are barely tested. No measured case had a halogen, a precursor or a large ligand, or was on Mo or a silicide.", "In all 26 whole reactions that were checked against tabulated enthalpies (of metal halides, carbonyls and RuO₄), all four methods put the way from the gaseous precursor to the film too far uphill, by a mean 1.6 to 1.9 eV a molecule (47% to 57% of the mean size). Their spread doesn't show this error, and how it's shared among the steps is unknown.", "A random 162 steps were searched again on PET-MAD alone, about three times as hard and from another seed. In rev-vdW-DF2 its top was over 0.1 eV lower (about 14% of a typical barrier) in 24, and that much higher in 11. Only 10 of the lower ones were converged saddles that lead to the products, and those were at most 0.5 eV lower.", "As a test of the program alone, VASP made r²SCAN+rVV10 single points on the same structures for 1099 steps of smaller fragments without spin. Its barriers differed from our DFT code's by a mean 0.004 eV (0.6% of their mean size), and by at most 0.03."], "outcome": "The top is a saddle that was converged on DFT's forces, with a negative curvature along its mode. DFT relaxations from its two sides gave the structures before and after it. Those could stop at 0.05 eV/Å, so either may be a shelf and no true minimum.", "reaction_energy_eV": {"rev-vdW-DF2": -0.2, "r²SCAN+rVV10": -0.17, "optB88-vdW": -0.21, "RPBE": -0.07, "range": "0.14 eV, 86% of their mean size (0.04 eV without RPBE)", "signs": "agree"}, "in_rev-vdW-DF2": {"apart": {"Mo(HBr)(NH)Br*": "Mo to 4 Mo; Br to 1 Mo; N to 1 Mo", "Mo(NH)Br*": "Mo to 4 Mo; Br to 1 Mo; N to 1 Mo", "HBr*": "Br to 1 Mo"}, "along_the_path": {"before": {"eV_against_the_top_on_the_structures_mesh": -0.3, "parting_Mo1–Br2_Å": 2.62, "bonded": "Mo to 4 Mo; Br to 1 Mo; N to 2 Mo"}, "top": {"eV_against_the_top_on_the_structures_mesh": 0.0, "parting_Mo1–Br2_Å": 3.38, "bonded": "Mo to 4 Mo; Br to 1 Mo; N to 2 Mo"}, "after": {"eV_against_the_top_on_the_structures_mesh": -0.26, "parting_Mo1–Br2_Å": 4.49, "bonded": "Mo to 4 Mo; Br to 1 Mo (×2); N to 2 Mo"}}, "at_the_top": {"bonds_to_the_slab_Å": {"Mo1–Mo(s)": [2.41, 2.54, 2.98, 3.03], "Br4–Mo(s)": [2.71], "N5–Mo(s)": [2.13, 2.28]}, "own_bonds_Å": {"Br2–H3": 1.47, "Mo1–Br4": 2.6, "Mo1–N5": 1.93, "N5–H6": 1.03}, "bader_charge_e": -0.75, "bader_charges_e": {"Mo1": 0.76, "Br2": -0.18, "H3": 0.08, "Br4": -0.54, "N5": -1.24, "H6": 0.37}, "work_function_eV": {"clean": 4.15, "with_it": 3.79}, "d_band_centre_of_the_bonded_atoms_when_clean_eV": -0.3, "largest_move_of_a_slab_atom_Å": 0.26, "wavenumbers_cm-1": "46i 20 51 54 66 119 127 172 205 228 237 295 426 588 643 708 2167 3356", "structure_Å": "Mo1 0.00 0.00 1.48; Br2 -0.98 -2.92 2.86; H3 -0.89 -3.57 4.18; Br4 -1.68 1.79 2.35; N5 1.92 -0.11 1.54; H6 2.59 -0.06 2.32; Mo(s) 2.12 1.37 -0.19; Mo(s) -0.81 -1.40 -0.30; Mo(s) 2.08 -1.33 -0.19; Mo(s) -0.79 1.72 -0.21"}}, "doubts": ["Some of these results are doubtful; see the notes after them."], "notes_on_the_results": {"doubts": ["Mo(HBr)(NH)Br* had the program's warning on its electronic state: density in vacuum."]}, "run_times": ["a search for a fragment's poses with the learned potential PET-MAD (114 atoms): 711 s on 16 vCPUs (Intel Xeon).", "a search for a step's saddles with the learned potential PET-MAD (114 atoms): 3,241 s on 16 vCPUs (Intel Xeon).", "rev-vdW-DF2 search for a saddle and its ends in our DFT code, with the learned potential PET-MAD choosing the steps, 2 runs (114 atoms): 316 to 6,154 s each on 16 vCPUs (AMD EPYC).", "rev-vdW-DF2 relaxation of a slab in our DFT code (108 atoms): 56 s on 16 vCPUs (AMD EPYC).", "rev-vdW-DF2 single point on a slab in our DFT code, with a search for lower electronic states, 3 runs (108 to 114 atoms): 31 to 1,487 s each on 16 vCPUs (AMD EPYC, Intel Xeon).", "r²SCAN+rVV10 single point on a slab in our DFT code, with a search for lower electronic states, 2 runs (108 to 114 atoms): 163 to 227 s each on 16 vCPUs (AMD EPYC).", "optB88-vdW single point on a slab in our DFT code, with a search for lower electronic states, 2 runs (108 to 114 atoms): 83 to 95 s each on 16 vCPUs (Intel Xeon).", "RPBE single point on a slab in our DFT code, with a search for lower electronic states, 2 runs (108 to 114 atoms): 76 to 122 s each on 16 vCPUs (AMD EPYC, Intel Xeon).", "searches for saddles and their ends with a learned potential, and not DFT (114 atoms): 35 s on one shared H100.", "rev-vdW-DF2 force constants of an adsorbate by finite differences in our DFT code (114 atoms): 1,554 s on 16 vCPUs (Intel Xeon)."]}